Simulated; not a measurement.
{"formula": "RbNiTc2O8", "space_group": "C2/m", "property": "band gap", "method": {"name": "HSE06, without phonons or spin–orbit coupling", "program": "dft", "known_error": "In our tests HSE06 and r²SCAN disagreed on which magnets are half-metals, as on Co₂MnSi and Co₂FeSi, and we have no test of one spin's gap against measurement."}, "notes": ["HSE06 exaggerates a metal's splitting of the spins, and can make a half-metal of one that really has no such gap, or no moments.", "The calculation keeps the crystal's symmetry, so it could miss a gap that needs orbitals or charges to order, or atoms to pair.", "Spin–orbit coupling, which is left out, can open a gap in a partly filled 4d or 5d shell.", "An atomic sphere holds only a third to three quarters of a 4d or 5d ion's spin.", "The remaining notes are on the crystal's structure and ground state.", "r²SCAN+U can choose the wrong magnetic order, or give one to a crystal that really has none."], "caution": "The crystal's structure or ground state is in some doubt; see the notes after the results.", "structure": {"cell": {"a": 8.812, "b": 5.707, "c": 8.107, "beta": 96.89}, "sites": [["Rb", "2a", 0, 0, 0], ["Ni", "2c", 0, 0, 0.5], ["Tc", "4i", 0.3814, 0, 0.701], ["O", "4i", 0.2279, 0, 0.5456], ["O", "4i", 0.3164, 0, 0.8923], ["O", "8j", 0.0077, 0.2496, 0.3195]], "relaxed_in": "r²SCAN+U (U = 2.4 eV on Ni)", "starting_structure": "a calculated one from the Alexandria database"}, "values": {"band_gap_eV": 0.0, "gap_of_one_spin_eV": 4.12, "sizes_of_the_largest_moments_within_atomic_spheres_μB": {"Ni": 1.66, "Tc": 0.2}}, "ground_state": {"method": "r²SCAN+U", "program": "dft", "energy_above_hull_meV_per_atom": 60, "band_gap_eV": 0.0, "magnetic_order": "ferromagnetic", "kind_of_order_is_decided_in_this_method": false}, "notes_on_the_results": {"notes": ["The bands touch, cross or nearly do, so any gap is under 0.05 eV.", "The band edges aren't followed once the gap has closed, so how far the bands overlap or have crossed is unknown.", "It is a half-metal in HSE06: the majority spin has a gap of 4.12 eV, with the Fermi level about 3.2 eV above the gap's lower edge.", "In r²SCAN+U it is a half-metal too.", "The remaining notes are on the crystal's structure and ground state.", "The magnetic order is undecided, since the lowest states are too close to rank with confidence.", "The ground state's Fermi level lies about 0.3 eV above a gap of about 2.5 eV, with 1 electron between them for every 12 atoms.", "The crystal comes out as a metal with its U, which suits insulators: a U favours moments, and an order of charges or orbitals that would open a gap can be missed."]}, "run_times": {"this_property": ["HSE06 single point with band energies, 2 runs (12 atoms, 75 k-points, bands at 10 k-points, spin-polarised): 33 to 61 s each on 16 vCPUs.", "PBEsol+U single point, 2 runs (12 atoms, 18 k-points, spin-polarised): 9 to 10 s each on 4 vCPUs (Intel Xeon).", "PBEsol+U search for the lowest filling of the orbitals (12 atoms, 18 k-points, spin-polarised, light settings): 60 s on 4 vCPUs (Intel Xeon).", "Together these used 30 vCPU-minutes."]}}